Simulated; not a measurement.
{"formula": "Mg4NiAg3", "space_group": "P4/mmm", "property": "optical response and colour of a metal", "method": {"name": "r²SCAN", "program": "dft", "known_error": "In our tests on 21 metals, its reflectance near 633 nm missed the measured one by 4 percentage points in the median, but by 19 to 28 in copper, TiN and AuAl₂, and in an earlier test by 38 in VN."}, "notes": ["The spectrum is that of independent particles, without local fields or spin–orbit coupling. The free electrons' damping isn't calculated, but taken as 0.1 eV. The transitions between bands are smeared by 0.1 eV, and their lifetimes, which would smooth peaks and dips, are left out.", "A reflectance is a flat surface's at normal incidence, and the colour is that of its mirror reflection in daylight. They and ε are means over polarisations. The film is free-standing and has that mean ε, and the sunlight is AM1.5G. The sphere is far smaller than the wavelength, and a value for a range is a mean over photon energy. The dip is the lowest clear local minimum from 390 to 750 nm, and its place is only rough.", "r²SCAN puts the filled d bands of Ag too high, so any transitions from them begin too low, in a true metal by some tenths of an eV.", "The lowest plasmon is taken as the first energy at which ε₁ rises through zero with an ε₂ under 2, or under 5 if that zero is sharp. The strongest peak of energy loss can lie far higher. Over 8 eV ε₁ often grazes zero, so the plasmon can be many eV wide, and another zero could have counted. Its energy hasn't been tested against measurement."], "structure": {"cell": {"a": 3.186, "c": 13.348}, "sites": [["Mg", "2g", 0, 0, 0.1072], ["Mg", "2g", 0, 0, 0.3688], ["Ni", "1c", 0.5, 0.5, 0], ["Ag", "1d", 0.5, 0.5, 0.5], ["Ag", "2h", 0.5, 0.5, 0.2364]], "relaxed_in": "r²SCAN", "starting_structure": "a calculated one from the Alexandria database"}, "values": {"unscreened_plasma_energy_of_free_electrons_eV": 7.31, "least_unscreened_plasma_energy_over_polarisations_eV": 6.69, "polarisation_of_plasmon_and_onset": "across c", "lowest_plasmon_eV": 8.95, "interband_onset_eV": null, "reflectance_percent": {"450 nm": 77, "550 nm": 67, "633 nm": 64, "650 nm": 65}, "permittivity_at_633_nm": {"ε1": -9.9, "ε2": 16}, "dip_in_reflectance": {"wavelength_nm": 620, "reflectance_percent": 64}, "interband_ε2": {"0.5 eV": 61, "0.75 eV": 27, "1 eV": 13, "1.25 eV": 9.7, "1.5 eV": 11, "2 eV": 16, "3 eV": 5.4, "5 eV": 2.8}, "plasmonic_quality_−ε1/ε2_at_633_nm": 0.61, "colour_CIELAB": {"L*": 86, "a*": 0, "b*": -7, "C*": 7}, "sunlight_absorbed_by_an_opaque_piece_percent": 22, "daylight_through_a_10_nm_film_percent": 22, "width_of_hyperbolic_range_eV": 0.0, "absorption_of_a_small_sphere_in_water_um2_per_um3": {"400 to 700 nm": 14, "700 to 1350 nm": 3.6}, "mean_interband_ε2_from_800_to_2500_nm": 20}, "ground_state": {"method": "r²SCAN", "program": "dft", "energy_above_hull_meV_per_atom": 29, "magnetic_order": "none"}, "notes_on_the_results": {"notes": ["The free electrons' plasma energy is 7.31 eV (7.6 across c and 6.7 along c). The plasmon is given for light polarised across c, where the crystal conducts best. With the transitions between bands, the lowest plasmon lies at 8.95 eV, where that polarisation's ε₁ rises through zero and ε₂, with the free electrons' part, is 1.3.", "Up to 8 eV, the mean ε₂ of the transitions between bands has a local peak of 17 at 2.2 eV. For light polarised across c, the ε₂ of the transitions between bands is already over 1 at 0.3 eV, the lowest energy that is looked at, so no onset is given. A clear window, in which it stays under 1 just above the plasmon, is looked for only where the plasmon lies under 5 eV.", "At 633 nm, depending on the polarisation, it reflects 62% across c and 70% along c, a contrast of 8 points.", "Between 0.5 and 5 eV, a small sphere of it in water absorbs with its most prominent peak at 4.98 eV, where its cross-section for each volume is 175 μm² per μm³ and ε is −3.0 + 2.1i for the polarisation that absorbs most. The sphere's plasmon needs ε₁ near −3.5 and a small ε₂."]}, "run_times": {"this_property": ["r²SCAN single point with independent-particle optics (8 atoms, 484 k-points, 242-point k-mesh for the optics, 106 bands, k·p interpolation between the k-points): 1.7 min on 4 vCPUs (AMD EPYC)."]}}